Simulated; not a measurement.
{"material": "amorphous In₆₇Zn₁₈Sn₁₅ oxide", "family": "amorphous oxide semiconductors", "design": {"base": "In", "second": "Zn", "second_percent": 18, "third": "Sn", "third_percent": 15, "fourth": null, "fourth_percent": 0}, "nominal_atomic_percent": {"In": 26.96, "O": 59.76, "Sn": 6.04, "Zn": 7.24}, "method": "One cell of this glass, which learned potentials quenched from the melt and DFT then relaxed. One cell's values scatter about the glass's. Springs kept the hot anions from pairing. So fast a quench leaves more disorder than a real glass has, and the composition may really crystallise or unmix. VASP then calculated the cells in r²SCAN+rVV10 at one k-point, without spin. A cell counts as relaxed if no force is over 0.15 eV/Å. A learned potential proposes how the ions follow a strain or a field, and directions in which it slides are pinned. That can leave one cell's modulus a fifth too high. The moduli are Voigt's averages, an upper bound. Neighbours are counted within 1.32 times the cation's usual distance to its three nearest anions, and their means are over the cations. The mean bond length averages each kind of bond's median. The formation energy is from the elements' crystals and molecules, whose runs had their own cutoff and k-meshes, with no correction. The electrons' responses are plain r²SCAN's. ε∞ is from our DFT code, by perturbation theory on a 3×3×3 mesh, with the cells as VASP had relaxed them. The ions' part of κ is VASP's, with Born charges from a finite field at one k-point. The spectrum is VASP's, of independent electrons on a 3×3×3 mesh, with the empty bands raised by HSE06's shift. Tauc's line is fitted where α is 30,000 to 200,000 per cm, and no gap is given where it ends well below the cells' lowest transitions. The index is at 633 nm, from our DFT code's ε∞, with that spectrum's dispersion.", "check_against_measurements": {"summary": "Against measurements on dense films and bulk glasses of oxides and oxynitrides, this method's mean error, and its root-mean-square error in a change, were: density 1% low and 5% (45 cases); Young's modulus 18% low and 21% (29 cases); index 1% high and 3% (34 cases); dielectric constant κ 3% low and 37% (76 cases); Tauc gap 13% low and 23% (31 cases, and 1 with no value). Over amorphous materials of all sorts, they were 1% high and 2% for 50 bond lengths, and 1% high and 13% for 53 coordination numbers. No formation energy or thermal conductivity was compared. Those cases had ε∞ from VASP's finite field at one k-point, so the index and κ with our DFT code's ε∞ haven't been compared with measurements.", "properties": {"density": {"bar": "met", "least_change_taken_as_resolved": "12%"}, "Young's modulus": {"bar": "missed, with an error in a change of 21% (23% among films), against a bar of 11% and 64% for predicting no change", "least_change_taken_as_resolved": "26%"}, "refractive index": {"bar": "missed, with an error in a change of 4.1% among films, against a bar of 3.5% and 19% for predicting no change", "least_change_taken_as_resolved": "7%"}, "dielectric constant κ": {"bar": "missed, with an error in a change of 37% (45% among films), against a bar of 15% and 90% for predicting no change", "least_change_taken_as_resolved": "57%"}, "mean bond length": {"bar": "missed, with an error in a change of 2.7% among films, against a bar of 2% and 22% for predicting no change", "least_change_taken_as_resolved": "4%"}, "mean coordination number": {"bar": "missed, with an error in a change of 13% (15% among films), against a bar of 10% and 69% for predicting no change", "least_change_taken_as_resolved": "17%"}}}, "atoms_in_the_cell": {"In": 26, "O": 58, "Sn": 6, "Zn": 7}, "density_g_per_cm3": 6.455, "youngs_modulus_gpa": 102.526, "mean_coordination": 5.179, "mean_bond_length_angstrom": 2.106, "formation_energy_ev_per_atom": -1.734, "static_dielectric_constant": 14.633, "refractive_index": 2.166, "bulk_modulus_gpa": 103.177, "shear_modulus_gpa": 38.417, "electronic_dielectric_constant": 4.367, "hse06_gap_between_levels_at_gamma_ev": 2.207, "failures": [], "structure_from_the_learned_potential": {"cubic_cell_side_angstrom": 10.974, "positions_angstrom": {"In": [[4.277, 8.225, 8.375], [4.969, 3.067, 4.954], [2.066, 2.613, 6.33], [1.778, 9.004, 5.803], [0.641, 5.555, 1.64], [2.091, 0.002, 8.481], [0.448, 3.149, 10.008], [3.328, 5.504, 10.689], [8.668, 5.552, 4.394], [9.768, 8.557, 6.156], [6.37, 4.5, 9.844], [3.815, 2.284, 10.866], [4.145, 4.843, 7.515], [1.136, 5.788, 5.019], [7.987, 10.269, 1.044], [7.604, 9.92, 8.729], [0.508, 0.406, 0.834], [2.152, 2.826, 2.575], [8.657, 5.185, 1.035], [9.134, 4.183, 7.374], [7.154, 6.768, 6.996], [4.974, 10.303, 10.84], [6.822, 10.513, 5.43], [9.204, 2.306, 2.023], [1.063, 6.122, 8.223], [5.45, 5.041, 2.226]], "O": [[8.463, 8.967, 2.643], [6.183, 9.058, 1.15], [10.607, 6.506, 3.477], [4.588, 0.908, 1.29], [1.734, 2.128, 0.405], [2.172, 6.815, 0.972], [8.55, 8.118, 7.958], [8.763, 9.098, 10.449], [3.078, 9.565, 7.36], [9.074, 0.463, 8.659], [2.661, 7.315, 4.88], [10.096, 6.914, 0.889], [10.915, 9.272, 4.374], [5.876, 5.785, 8.323], [6.777, 2.732, 8.724], [5.952, 8.786, 9.425], [10.4, 3.957, 0.925], [0.377, 10.201, 7.107], [0.348, 1.425, 2.657], [9.125, 3.72, 3.434], [1.402, 4.925, 10.016], [5.591, 0.978, 4.492], [4.007, 0.746, 9.381], [0.491, 7.805, 9.486], [0.398, 1.568, 5.458], [1.142, 1.877, 8.164], [4.226, 2.708, 6.91], [2.452, 10.389, 4.397], [5.579, 9.164, 4.3], [3.17, 6.466, 8.643], [9.959, 5.798, 8.517], [6.251, 10.857, 7.383], [0.593, 9.332, 1.559], [5.951, 3.345, 3.188], [7.522, 5.962, 2.573], [5.358, 5.857, 0.286], [8.221, 7.469, 5.229], [9.584, 3.147, 9.149], [7.592, 3.388, 0.356], [4.25, 3.882, 9.577], [5.361, 7.802, 6.599], [0.535, 7.353, 6.485], [8.999, 2.334, 6.377], [6.942, 0.336, 10.414], [4.687, 5.193, 5.458], [3.004, 2.439, 4.419], [7.848, 6.253, 10.367], [1.462, 4.614, 3.282], [7.623, 4.92, 6.167], [9.57, 1.11, 0.33], [1.31, 10.378, 10.261], [2.022, 4.695, 6.773], [3.623, 3.916, 1.37], [3.52, 8.787, 10.4], [7.784, 0.84, 2.442], [8.81, 10.427, 5.955], [5.062, 6.891, 3.009], [10.381, 4.747, 5.679]], "Sn": [[4.613, 7.178, 4.878], [1.64, 8.49, 10.955], [8.197, 1.876, 9.87], [9.48, 7.369, 9.758], [10.069, 0.774, 6.953], [10.271, 8.285, 2.698]], "Zn": [[10.115, 2.959, 4.855], [5.374, 1.483, 8.033], [4.222, 10.653, 4.187], [6.666, 8.101, 2.845], [5.999, 1.512, 2.511], [6.362, 7.53, 10.884], [0.716, 0.154, 4.091]]}}, "structure_relaxed_by_dft": {"cubic_cell_side_angstrom": 10.935, "positions_angstrom": {"In": [[4.267, 8.204, 8.339], [4.986, 3.058, 4.938], [2.073, 2.599, 6.305], [1.768, 8.979, 5.774], [0.656, 5.52, 1.613], [2.094, 0.01, 8.449], [0.457, 3.136, 9.972], [3.325, 5.502, 10.654], [8.637, 5.533, 4.38], [9.728, 8.514, 6.134], [6.352, 4.489, 9.813], [3.812, 2.28, 10.837], [4.129, 4.833, 7.479], [1.13, 5.761, 4.998], [7.967, 10.237, 1.049], [7.573, 9.879, 8.691], [0.501, 0.404, 0.835], [2.155, 2.799, 2.573], [8.622, 5.162, 1.054], [9.073, 4.15, 7.349], [7.115, 6.74, 6.96], [4.955, 10.263, 10.827], [6.797, 10.468, 5.389], [9.165, 2.295, 2.018], [1.054, 6.094, 8.191], [5.416, 5.028, 2.227]], "O": [[8.442, 8.939, 2.639], [6.167, 9.033, 1.159], [10.567, 6.47, 3.475], [4.539, 0.897, 1.326], [1.738, 2.113, 0.418], [2.173, 6.809, 0.98], [8.521, 8.072, 7.926], [8.724, 9.06, 10.413], [3.079, 9.546, 7.316], [9.042, 0.453, 8.632], [2.638, 7.292, 4.851], [10.062, 6.885, 0.888], [10.874, 9.236, 4.362], [5.848, 5.775, 8.296], [6.776, 2.743, 8.675], [5.936, 8.751, 9.397], [10.361, 3.923, 0.917], [0.383, 10.164, 7.09], [0.32, 1.432, 2.652], [9.088, 3.724, 3.41], [1.391, 4.923, 10.018], [5.584, 0.989, 4.483], [4.002, 0.74, 9.367], [0.486, 7.77, 9.453], [0.406, 1.564, 5.445], [1.158, 1.889, 8.15], [4.222, 2.703, 6.886], [2.435, 10.349, 4.351], [5.55, 9.14, 4.263], [3.152, 6.451, 8.612], [9.919, 5.751, 8.499], [6.232, 10.816, 7.345], [0.6, 9.301, 1.564], [5.959, 3.341, 3.167], [7.479, 5.964, 2.571], [5.347, 5.843, 0.284], [8.169, 7.448, 5.192], [9.561, 3.114, 9.108], [7.56, 3.354, 0.372], [4.236, 3.87, 9.54], [5.335, 7.784, 6.564], [0.529, 7.321, 6.464], [8.946, 2.311, 6.334], [6.901, 0.347, 10.387], [4.68, 5.188, 5.415], [3.021, 2.42, 4.403], [7.821, 6.209, 10.333], [1.457, 4.585, 3.269], [7.569, 4.886, 6.131], [9.52, 1.078, 0.335], [1.274, 10.345, 10.207], [2.018, 4.676, 6.75], [3.615, 3.912, 1.375], [3.502, 8.774, 10.356], [7.77, 0.825, 2.474], [8.776, 10.379, 5.936], [4.998, 6.882, 2.962], [10.342, 4.719, 5.673]], "Sn": [[4.59, 7.177, 4.835], [1.629, 8.47, 10.916], [8.168, 1.866, 9.84], [9.443, 7.331, 9.725], [10.026, 0.766, 6.927], [10.242, 8.246, 2.692]], "Zn": [[10.086, 2.942, 4.826], [5.362, 1.476, 8.006], [4.199, 10.658, 4.12], [6.656, 8.051, 2.84], [5.989, 1.512, 2.5], [6.359, 7.506, 10.859], [0.693, 0.15, 4.068]]}}, "run_times": ["r²SCAN response to a field in our DFT code, 4 runs (97 to 102 atoms): 29 to 33 s each on one H100."]}